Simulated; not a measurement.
{"formula": "K2ScPaS4", "space_group": "P2/m", "property": "magnetic ground state among collinear orders", "method": {"name": "r²SCAN", "program": "dft", "known_error": "On compounds of Ce, Yb and the actinides in our tests, it told rightly whether a magnet has a net moment or is an antiferromagnet in 29 of 41, and gave moments to 30 of 43 that have no magnetic order. Its competing phases and elements may have used any of our builds. Put on one zero, their energies agreed within 0.13 meV per atom in nine of ten, but about one magnetic run in fifty ended in another state."}, "notes": ["The moments are spins alone, and a site's is that within a sphere whose radius is about 0.4 of its atom's shortest bond.", "The values with spin–orbit coupling rest on a further run, with no atom moved and the spins started along c. All the others leave it out.", "Few compounds of Pa have been made, so a missing competing phase is likelier than usual.", "A partly filled 5f shell has several states in r²SCAN, and a calculation can end in one that is up to 0.1 eV per atom above the lowest, with another gap and another ranking of the magnetic orders.", "The moments on protactinium are the spins alone, without the orbital moment, which opposes the spin and is usually as large or larger. The real moments on protactinium, and their order, may be quite different, or they may vanish.", "r²SCAN puts the filled 5f levels of protactinium too high and the empty ones too low, which can close a gap.", "r²SCAN can give a metal moments that are too large, or that the real one lacks, and can choose the wrong order."], "caution": "Some of these results are doubtful; see the notes after them.", "structure": {"cell": {"a": 6.859, "b": 3.913, "c": 7.704, "beta": 106.8}, "sites": [["K", "1a", 0, 0, 0], ["K", "1e", 0.5, 0.5, 0], ["Sc", "1f", 0, 0.5, 0.5], ["Pa", "1g", 0.5, 0, 0.5], ["S", "2m", 0.2218, 0, 0.6969], ["S", "2n", 0.2511, 0.5, 0.2935]], "relaxed_in": "r²SCAN", "starting_structure": "a calculated one from the Alexandria database"}, "values": {"magnetic_order": "antiferromagnetic", "kind_of_order_is_decided_in_this_method": false, "net_moment_μB_per_formula_unit": 0.0, "site_moments_μB": {"Sc": [0.18, -0.18], "Pa": [1.1, -1.1]}, "with_spin_orbit": {"sizes_of_spin_moments_μB": {"Sc": 0.21, "Pa": 0.98}}, "without_it_on_the_same_k_points": {"sizes_of_spin_moments_μB": {"Sc": 0.18, "Pa": 1.1}}, "list_of_orders": [{"order": "the ground state's order (spins opposed in none of the Pa–Pa pairs at 3.91 Å, none at 6.86 Å and all at 7.70 Å)", "energy_meV_per_magnetic_atom": -2.5}, {"order": "parallel spins", "energy_meV_per_magnetic_atom": 0}, {"order": "spins opposed in none of the Pa–Pa pairs at 3.91 Å, half at 6.86 Å and all at 7.70 Å", "energy_meV_per_magnetic_atom": 10.8}, {"order": "spins opposed in none of the Pa–Pa pairs at 3.91 Å, all at 6.86 Å and none at 7.70 Å", "energy_meV_per_magnetic_atom": 21}, {"order": "spins opposed in all of the Pa–Pa pairs at 3.91 Å, none at 6.86 Å and none at 7.70 Å", "energy_meV_per_magnetic_atom": 123}]}, "ground_state": {"method": "r²SCAN", "program": "dft", "energy_above_hull_meV_per_atom": 50}, "notes_on_the_results": {"notes": ["By their coarse meshes of k-points, the list's energies can be several meV off.", "The magnetic order is undecided, since the lowest states are too close to rank with confidence. One of them has a net moment of 2.0 μB per formula unit, and the values are for another. Spins are parallel out to 6.86 Å, and opposed in all of the Pa–Pa pairs at 7.70 Å and in none at 7.83 Å. The spins form alternating (001) layers, 7.4 Å apart.", "This is the lowest state found from ten collinear starts. The list's distances and energies, per Pa, are from rougher runs with fewer k-points, on the structure relaxed from parallel spins. With the full k-points, and relaxed only where that promised a gain, this state lies 3.0 meV per Pa below parallel spins. Relaxing this order promised next to no gain, so its structure is the one to which the parallel start relaxed. The list leaves out further states, from +26 up."]}}